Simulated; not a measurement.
{"formula": "CsRb3Au4", "space_group": "R-3m", "property": "effective masses", "method": {"name": "r²SCAN without spin–orbit coupling or phonons, as the bare bands' conductivity masses, averaged over each edge's carriers at 300 K", "program": "The DFT code and BoltzTraP2 26.3.1", "known_error": "In our tests against HSE06 with spin–orbit coupling, r²SCAN's mean masses were 8% off for the electrons of 12 semiconductors and 13% off for the holes of nine, which were mostly too light."}, "notes": ["The distance to the next band is the least at one k-point, among the states within 0.1 eV of the edge.", "Spin–orbit coupling on its heavy atoms can change the masses markedly.", "Coordinates of k are in the reciprocal axes of the conventional cell.", "The remaining notes are on the crystal's structure and ground state.", "In an intermetallic compound, boride, carbide or silicide of a transition metal, the gap in r²SCAN can be too wide as well as too narrow."], "values": {"electron_mass_mₑ": 0.27, "electron_density_of_states_mass_mₑ": 0.67, "effective_density_of_conduction_states_at_300_K_per_cm3": 1.4e+19, "conduction_bottom_at": "zone-boundary point k = (0, 0.5, 1)", "distance_to_the_next_conduction_band_eV": 2.01, "hole_mass_mₑ": 0.21, "hole_density_of_states_mass_mₑ": 0.2, "effective_density_of_valence_states_at_300_K_per_cm3": 2.3e+18, "valence_top_at": "Γ", "distance_to_the_next_valence_band_eV": 1.67}, "structure": {"cell": {"a": 5.859, "c": 28.746}, "sites": [["Cs", "3a", 0, 0, 0], ["Rb", "3b", 0, 0, 0.5], ["Rb", "6c", 0, 0, 0.2497], ["Au", "6c", 0, 0, 0.1271], ["Au", "6c", 0, 0, 0.3775]], "relaxed_in": "r²SCAN", "starting_structure": "a calculated one from the Alexandria database"}, "ground_state": {"method": "r²SCAN", "program": "dft", "energy_above_hull_meV_per_atom": 24, "magnetic_order": "none"}, "run_times": {"this_property": ["r²SCAN single point with band energies (8 atoms, 108 k-points, bands at 28 k-points): 19 s on 4 vCPUs (Intel Xeon).", "r²SCAN single point with band energies, 5 runs (8 atoms, 108 k-points): from 10 s (bands at 138 k-points) to 25 s (bands at 320 k-points) on 16 vCPUs (Intel Xeon), summing to 76 s.", "BoltzTraP2, band interpolation and Boltzmann transport (8 atoms, 2 bands, 572 irreducible k-points): 12 s on 4 vCPUs (AMD EPYC).", "Together these used 22 vCPU-minutes."]}}